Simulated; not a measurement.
{"formula": "Bi2Cu2InO4Se2", "space_group": "I4/mmm", "property": "Bader charges", "method": {"name": "r²SCAN+rVV10, with Bader's analysis of the density", "program": "our DFT code", "known_error": "In our tests on over 100 crystals, our DFT code's and VASP's mean charges of an element differed by 0.01 e in the median, and by about 0.3 e at most, in perchlorates, where our DFT code's match a calculation with all the electrons."}, "notes": ["A Bader charge is not an oxidation state: in a salt it's usually smaller, and in an alloy it also counts how the atoms share the space.", "Our own script averages the atoms' charges, and gives any maximum of the density on a bond between two like atoms of a non-metal or metalloid to those atoms.", "Electrons between the atoms, as in an electride, count as an atom's unless the density has a maximum there.", "The values leave out spin–orbit coupling.", "The remaining notes are on the crystal's structure and ground state.", "r²SCAN binds monovalent Cu in oxides too weakly against divalent Cu and the metal, by about 0.1 eV for each Cu atom in our test against measurement. So it makes Cu₂O unstable against CuO and Cu, though the real one is stable."], "values": {"mean_charges_e": {"Bi": 1.81, "Cu": 0.42, "In": 2.02, "O": -1.25, "Se": -0.74}, "mean_basin_volumes_Å3": {"Bi": 19.8, "Cu": 12.6, "In": 11.7, "O": 12.5, "Se": 25.6}}, "structure": {"cell": {"a": 3.802, "c": 24.587}, "sites": [["Bi", "4e", 0, 0, 0.4003], ["Cu", "4d", 0, 0.5, 0.25], ["In", "2a", 0, 0, 0], ["O", "8g", 0, 0.5, 0.0534], ["Se", "4e", 0, 0, 0.1881]], "relaxed_in": "r²SCAN+rVV10", "starting_structure": "a calculated one from the Alexandria database"}, "ground_state": {"method": "r²SCAN+rVV10", "program": "our DFT code", "energy_above_hull_meV_per_atom": 1, "magnetic_order": "none"}, "notes_on_the_results": {"notes": ["The remaining notes are on the crystal's structure and ground state.", "The ground state's Fermi level lies about 0.3 eV below a gap of about 0.8 eV, with 1 hole between them for every 11 atoms."]}, "run_times": {"this_property": ["Our DFT code, r²SCAN+rVV10 single point with Bader charges (11 atoms, 484 k-points): 34 s on 4 vCPUs (AMD EPYC)."]}}